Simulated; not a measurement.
{"formula": "In", "space_group": "R-3m", "property": "Bader charges", "method": {"name": "r²SCAN, with Bader's analysis of the density", "program": "our DFT code", "known_error": "In our tests on over 100 crystals, our DFT code's and VASP's mean charges of an element differed by 0.01 e in the median, and by about 0.3 e at most, in perchlorates, where our DFT code's match a calculation with all the electrons."}, "notes": ["A Bader charge is not an oxidation state: in a salt it's usually smaller, and in an alloy it also counts how the atoms share the space.", "Our own script averages the atoms' charges, and gives any maximum of the density on a bond between two like atoms of a non-metal or metalloid to those atoms.", "Electrons between the atoms, as in an electride, count as an atom's unless the density has a maximum there."], "values": {"mean_charges_e": {"In": 0.0}, "mean_basin_volumes_Å3": {"In": 27.2}}, "structure": {"cell": {"a": 3.818, "c": 6.458}, "sites": [["In", "3a", 0, 0, 0]], "relaxed_in": "r²SCAN", "starting_structure": "a calculated one from the Open Quantum Materials Database"}, "ground_state": {"method": "r²SCAN", "program": "our DFT code", "energy_above_hull_meV_per_atom": 0, "magnetic_order": "none"}, "run_times": {"this_property": ["Our DFT code, r²SCAN single point with Bader charges (1 atom, 21×21×21 k-mesh): 7 s on 4 vCPUs (Intel Xeon)."]}}